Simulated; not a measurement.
{"material": "amorphous Al₅₆Hf₄₄ oxynitride with 45% N", "family": "amorphous high-κ oxides", "design": {"base": "Hf", "second": "Al", "second_percent": 56, "third": null, "third_percent": 0, "fourth": null, "fourth_percent": 0, "nitrogen": 45}, "nominal_atomic_percent": {"Al": 23.29, "Hf": 18.3, "N": 26.28, "O": 32.12}, "method": "One cell of this glass, which learned potentials quenched from the melt and DFT then relaxed. One cell's values scatter about the glass's. Springs kept the hot anions from pairing. So fast a quench leaves more disorder than a real glass has, and the composition may really crystallise or unmix. VASP then calculated the cells in r²SCAN+rVV10 at one k-point, without spin. A learned potential proposes how the ions follow a strain or a field, and directions in which it slides are pinned. That can leave one cell's modulus a fifth too high. The moduli are Voigt's averages, an upper bound. Neighbours are counted within 1.32 times the cation's usual distance to its three nearest anions, and their means are over the cations. The mean bond length averages each kind of bond's median. The formation energy is from the elements' crystals and molecules, with no correction. The electrons' responses are plain r²SCAN's. The spectrum is of independent electrons on a finer mesh, with the empty bands raised by HSE06's shift. Tauc's line is fitted where α is 30,000 to 200,000 per cm, and no gap is given where it ends well below the cells' lowest transitions. The index is at 633 nm, from ε∞ in a finite field, with that spectrum's dispersion.", "check_against_measurements": {"summary": "Against measurements on dense films and bulk glasses of oxides and oxynitrides, this method's mean error, and its root-mean-square error in a change, were: density 1% low and 5% (45 cases); Young's modulus 18% low and 21% (29 cases); index 1% high and 3% (34 cases); dielectric constant κ 3% low and 37% (76 cases); Tauc gap 13% low and 23% (31 cases, and 1 with no value). Over amorphous materials of all sorts, they were 1% high and 2% for 50 bond lengths, and 1% high and 13% for 53 coordination numbers. No formation energy or thermal conductivity was compared.", "properties": {"density": {"bar": "met", "least_change_taken_as_resolved": "12%"}, "Young's modulus": {"bar": "missed, with an error in a change of 21% (23% among films), against a bar of 11% and 64% for predicting no change", "least_change_taken_as_resolved": "26%"}, "refractive index": {"bar": "missed, with an error in a change of 4.1% among films, against a bar of 3.5% and 19% for predicting no change", "least_change_taken_as_resolved": "7%"}, "dielectric constant κ": {"bar": "missed, with an error in a change of 37% (45% among films), against a bar of 15% and 90% for predicting no change", "least_change_taken_as_resolved": "57%"}, "Tauc gap": {"bar": "missed, with an error in a change of 23%, against a bar of 9% and 39% for predicting no change", "least_change_taken_as_resolved": "26%"}, "mean bond length": {"bar": "missed, with an error in a change of 2.7% among films, against a bar of 2% and 22% for predicting no change", "least_change_taken_as_resolved": "4%"}, "mean coordination number": {"bar": "missed, with an error in a change of 13% (15% among films), against a bar of 10% and 69% for predicting no change", "least_change_taken_as_resolved": "17%"}}}, "atoms_in_the_cell": {"Al": 23, "Hf": 19, "N": 27, "O": 32}, "density_g_per_cm3": 6.994, "youngs_modulus_gpa": 166.758, "mean_coordination": 5.143, "mean_bond_length_angstrom": 2.011, "formation_energy_ev_per_atom": -2.505, "bulk_modulus_gpa": 148.106, "shear_modulus_gpa": 63.535, "failures": [], "structure_from_the_learned_potential": {"cubic_cell_side_angstrom": 10.563, "positions_angstrom": {"Al": [[1.729, 9.082, 1.836], [1.662, 7.677, 4.859], [10.242, 2.842, 1.658], [0.553, 0.417, 0.101], [4.175, 7.741, 0.622], [10.422, 9.891, 3.735], [1.818, 3.65, 7.311], [2.653, 8.792, 7.518], [8.385, 9.472, 9.575], [7.101, 3.736, 4.416], [8.24, 7.54, 7.882], [2.582, 1.149, 8.642], [6.717, 5.904, 2.586], [8.556, 0.344, 1.443], [3.947, 6.747, 3.052], [9.39, 5.485, 9.852], [9.462, 7.607, 1.51], [2.028, 1.751, 2.326], [0.579, 8.095, 9.419], [1.88, 1.61, 5.358], [6.307, 6.458, 10.094], [1.786, 3.609, 10.266], [1.412, 6.26, 1.018]], "Hf": [[1.182, 4.419, 3.631], [4.819, 1.837, 5.659], [9.819, 2.486, 8.954], [5.133, 2.837, 9.234], [7.491, 3.514, 0.558], [10.056, 5.062, 6.588], [9.684, 2.246, 5.143], [7.388, 1.417, 7.342], [10.533, 9.983, 6.766], [6.603, 8.64, 1.963], [3.768, 9.839, 3.86], [5.427, 9.361, 9.009], [3.609, 5.714, 8.693], [6.795, 4.752, 7.406], [8.873, 7.097, 4.707], [4.769, 0.683, 1.005], [4.237, 5.226, 5.319], [5.457, 7.964, 5.815], [6.922, 0.343, 4.034]], "N": [[4.438, 8.919, 7.295], [5.369, 6.11, 6.798], [8.245, 4.807, 5.553], [8.121, 7.15, 2.775], [9.497, 1.328, 7.255], [5.569, 6.789, 1.418], [4.226, 0.859, 9.499], [0.368, 0.648, 4.996], [5.106, 9.305, 0.573], [1.522, 3.358, 1.549], [7.064, 7.996, 9.227], [5.295, 3.646, 4.901], [5.833, 9.05, 3.84], [1.195, 1.812, 9.703], [7.642, 2.049, 5.036], [5.777, 2.727, 7.319], [7.703, 2.82, 9.102], [9.666, 8.767, 8.347], [0.255, 6.357, 5.122], [5.575, 4.912, 9.262], [3.563, 7.675, 4.694], [3.005, 0.163, 2.037], [0.391, 4.142, 8.409], [8.639, 5.76, 8.123], [2.736, 7.504, 1.669], [0.71, 3.502, 5.746], [10.423, 6.863, 0.046]], "O": [[9.675, 3.884, 0.203], [10.529, 8.779, 2.267], [5.082, 1.087, 3.662], [2.357, 2.487, 3.907], [2.083, 7.503, 8.622], [2.673, 2.093, 6.972], [5.549, 6.214, 3.937], [7.155, 4.214, 2.663], [7.588, 7.75, 6.19], [8.577, 2.117, 1.486], [1.227, 9.369, 0.048], [6.752, 0.246, 1.83], [1.694, 9.159, 3.733], [0.475, 5.841, 2.43], [2.354, 5.369, 10.362], [0.395, 0.979, 1.814], [7.772, 5.571, 0.253], [8.809, 10.547, 3.198], [3.03, 5.292, 3.59], [3.167, 3.532, 9.001], [4.544, 7.312, 9.546], [5.665, 2.57, 0.659], [8.372, 9.044, 0.832], [10.041, 3.231, 3.373], [9.369, 0.392, 10.28], [9.668, 8.935, 5.107], [1.424, 8.602, 6.298], [3.248, 0.403, 5.355], [7.118, 10.53, 8.76], [2.839, 5.041, 6.876], [1.744, 10.289, 7.978], [6.162, 0.241, 6.039]]}}, "structure_relaxed_by_dft": {"cubic_cell_side_angstrom": 10.519, "positions_angstrom": {"Al": [[1.706, 9.037, 1.815], [1.665, 7.61, 4.827], [10.172, 2.855, 1.648], [0.589, 0.436, 0.084], [4.178, 7.713, 0.626], [10.347, 9.79, 3.724], [1.855, 3.638, 7.323], [2.63, 8.76, 7.474], [8.361, 9.452, 9.546], [7.027, 3.721, 4.394], [8.212, 7.501, 7.901], [2.6, 1.13, 8.585], [6.706, 5.881, 2.586], [8.522, 0.373, 1.434], [3.986, 6.719, 3.015], [9.42, 5.422, 9.783], [9.703, 7.186, 1.735], [1.999, 1.808, 2.296], [0.588, 8.041, 9.406], [1.839, 1.613, 5.333], [6.314, 6.429, 10.074], [1.751, 3.64, 10.144], [1.519, 6.143, 1.018]], "Hf": [[1.132, 4.434, 3.689], [4.742, 1.824, 5.643], [9.75, 2.413, 8.934], [5.097, 2.828, 9.195], [7.432, 3.527, 0.557], [10.033, 5.015, 6.591], [9.618, 2.209, 5.104], [7.331, 1.405, 7.29], [10.48, 9.91, 6.734], [6.655, 8.623, 1.915], [3.73, 9.781, 3.818], [5.399, 9.324, 8.997], [3.662, 5.737, 8.58], [6.755, 4.743, 7.356], [8.779, 7.004, 4.74], [4.74, 0.702, 1.053], [4.19, 5.22, 5.281], [5.433, 7.96, 5.801], [6.859, 0.366, 3.988]], "N": [[4.411, 8.909, 7.266], [5.273, 6.082, 6.822], [8.202, 4.796, 5.526], [8.135, 7.08, 2.784], [9.44, 1.324, 7.192], [5.556, 6.755, 1.434], [4.23, 0.844, 9.46], [0.351, 0.615, 4.952], [5.086, 9.282, 0.62], [1.485, 3.447, 1.519], [7.048, 7.964, 9.239], [5.23, 3.628, 4.867], [5.834, 9.01, 3.823], [1.248, 1.821, 9.65], [7.573, 2.047, 5.015], [5.735, 2.738, 7.271], [7.655, 2.787, 9.04], [9.644, 8.714, 8.333], [0.262, 6.27, 5.078], [5.586, 4.896, 9.246], [3.569, 7.627, 4.67], [2.93, 0.179, 2.015], [0.425, 4.136, 8.45], [8.617, 5.719, 8.099], [2.748, 7.472, 1.68], [0.7, 3.451, 5.75], [10.468, 6.754, 0.048]], "O": [[9.607, 3.838, 0.196], [10.457, 8.714, 2.233], [4.995, 1.077, 3.615], [2.304, 2.528, 3.892], [2.089, 7.474, 8.584], [2.711, 2.088, 6.905], [5.568, 6.167, 3.954], [7.1, 4.187, 2.647], [7.527, 7.69, 6.221], [8.506, 2.129, 1.495], [1.222, 9.333, 0.041], [6.7, 0.3, 1.853], [1.671, 9.091, 3.712], [0.402, 5.923, 2.414], [2.476, 5.346, 10.304], [0.369, 1.047, 1.774], [7.784, 5.552, 0.263], [8.762, 10.514, 3.201], [2.971, 5.306, 3.548], [3.158, 3.549, 8.867], [4.548, 7.316, 9.507], [5.619, 2.566, 0.655], [8.301, 9.177, 0.807], [9.974, 3.27, 3.359], [9.373, 0.492, 10.162], [9.602, 8.84, 5.095], [1.405, 8.529, 6.263], [3.189, 0.389, 5.299], [7.097, 10.462, 8.69], [2.765, 5.066, 6.792], [1.721, 10.262, 7.907], [6.085, 0.243, 6.012]]}}, "run_times": ["melt and quench on the learned potential PET-MAD-S 1.6 (with VASP's single points, to correct its pressure), 6 runs (101 atoms): 7,000 to 7,172 s each on 4 vCPUs (AMD EPYC).", "r²SCAN+rVV10 relaxation in VASP, 6 runs (101 atoms): 269 to 416 s each on 16 vCPUs (AMD EPYC, Intel Xeon).", "r²SCAN response to a field in VASP, 4 runs (101 atoms): 732 to 1,768 s each on 16 vCPUs (AMD EPYC, Intel Xeon).", "r²SCAN+rVV10 force constants in VASP, 4 runs (101 atoms): 452 to 774 s each on 16 vCPUs (AMD EPYC, Intel Xeon).", "r²SCAN+rVV10 elastic constants in VASP, 6 runs (101 atoms): 605 to 1,172 s each on 16 vCPUs (AMD EPYC, Intel Xeon).", "HSE06 levels in VASP, 4 runs (101 atoms): 162 to 279 s each on 16 vCPUs (AMD EPYC, Intel Xeon).", "r²SCAN optical spectrum in VASP, 4 runs (101 atoms): 404 to 847 s each on 16 vCPUs (AMD EPYC)."]}